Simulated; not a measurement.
{"formula": "Tb2Ti2O5S2", "space_group": "I4/mmm", "property": "point defect", "of": {"defect": "Tb vacancy"}, "method": {"name": "r²SCAN supercell at one k-point, searched from several starting structures in PBEsol, corrected for its size, and set against HSE06's band edges", "program": "VASP 6.6.1, with our DFT code for the band edges and the permittivity, and pydefect 0.10.1 for the correction"}, "notes": ["Charges from +1 to −3 were calculated, in a supercell of 99 atoms whose images lie 11.3 Å apart. There, at one mean-value k-point, away from Γ, VASP relaxed 27 defect structures with PBEsol, and then, with r²SCAN, the best at each charge that the defect held. A relaxation stops, often at its first step in the second functional, once it is predicted to gain under 4 meV more in the first or 8 meV in the second, and that gain is counted. One that runs out of steps may have up to 50 meV left. The size correction (after Kumagai and Oba) uses a static permittivity of 24 to 42 by axis.", "Aligned by the mean electrostatic potential, HSE06's valence-band top lies 0.34 eV below r²SCAN's, and its conduction-band bottom 0.47 eV above r²SCAN's, whose gap is 1.08 eV with the supercell's settings. The 4f electrons of Tb are held in the core, so any band edge, level or trapping that they would bring is left out. Unless it is said below, a deep level stays put while those edges move, so its depth changes by that edge's shift.", "The competing phases have Tb only as trivalent, so a real phase with another valence could raise the defect's least cost.", "At a charge of −1 or above, the vacancy's holes can bond the anions around it in many ways. So further starting structures brought those anions together, or moved one towards the empty site. The most promising new structures, if any, were also relaxed in r²SCAN, and count where it finds them clearly lower. A still lower one isn't ruled out. A real Tb ion may take a hole itself, and turn tetravalent, so a state or level that has holes on other atoms may not be real.", "Only the nearest neighbours are listed, so longer bonds may be left out.", "The remaining notes are on the crystal's structure and ground state.", "Tb is calculated as trivalent, with its 4f electrons held in the core, so their moment and levels are left out. Its PAW file is pslibrary's, regenerated with an added f projector that was set by agreement with VASP.", "Tb's filled 4f level can really lie above the anions' bands, and narrow the gap greatly."], "values": {"host_band_gap_eV": 1.89, "stable_charges": [1, -3], "further_charges_may_be_stable": true, "transition_levels": [{"charges": "+1/-3", "above_valence_band_eV": 0.85, "below_conduction_band_eV": 1.04}], "formation_energy_with_fermi_level_at_valence_band_top_eV": {"+1": 1.99, "-1": 3.96, "-3": 5.38}, "formation_energy_with_fermi_level_in_mid_gap_eV": 2.54, "growth_for_these_energies": {"favours_the_defect": "most", "chemical_potentials_from_elements_at_0_K_eV": {"Tb": -6.45}, "in_equilibrium_with": ["elemental S", "solid TiO₂ from the Materials Project", "solid Tb₂Ti₂O₇ from the Materials Project"]}, "opposite_growth": {"chemical_potentials_from_elements_at_0_K_eV": {"Tb": -3.71}, "in_equilibrium_with": ["solid Tb₂O₂S from the Materials Project", "solid Ti₃S₄ (structure by analogy)", "solid Tb₃Ti₄O₁₂ (structure by analogy)"], "adds_to_formation_energy_eV": 2.73}}, "structure": {"cell": {"a": 3.778, "c": 22.951}, "sites": [["Tb", "4e", 0, 0, 0.3339], ["Ti", "4e", 0, 0, 0.0783], ["O", "2a", 0, 0, 0], ["O", "8g", 0, 0.5, 0.099], ["S", "4e", 0, 0, 0.2046]], "relaxed_in": "r²SCAN", "starting_structure": "a measured one from the Crystallography Open Database"}, "ground_state": {"method": "r²SCAN", "program": "our DFT code", "energy_above_hull_meV_per_atom": 0, "magnetic_order_without_4f_moments": "none"}, "notes_on_the_results": {"notes": ["The level (+1/−3) is where those two charges cross, but the charge 0 may be stable between them, since its electron might trap itself in so polar a crystal, and no distortion that would trap it was calculated. Whatever that state's energy, the charges +1 and −1 cross 0.99 eV above the valence-band top and 0.91 eV below the conduction-band bottom, so the donor level is at least that deep. The charge of −3 may not be stable at all, since the state at a charge of 0 may lie lower.", "At a charge of −3, its 4 nearest O (at first 2.44 Å away) move about 0.2 Å outwards, and its 5 nearest S (at first 2.81 to 2.97 Å away) move by under 0.05 Å on average. At a charge of +1, one S atom nearby moves 2.2 Å towards the site, and then has 2 S at 2.06 to 2.09 Å.", "At a charge of −1 it or the atoms near it can rearrange, but the best such structure that was found misses being stable by 0.28 eV where it comes nearest: its 4 nearest O (at first 2.44 Å away) move about 0.2 Å outwards, and its 5 nearest S (at first 2.81 to 2.97 Å away) move by up to 0.5 Å inwards, and two S have formed a bond of 2.09 Å.", "The following capture's numbers are only for information, and aren't settled, since one of its two states is never stable. At a charge of −2 the defect can capture an electron from the conduction-band bottom, which frees 1.39 eV. The atoms then move, by 2.5 amu^½ Å in mass-weighted distance, and give 0.59 eV to phonons, so the emission peaks at 0.80 eV. Of that relaxation, 0.25 eV is the correction for the cell's size, mostly for the ions' polarisation beyond it. The motion and its forces are only those within the cell. By the forces that set off that motion, the phonons' mean energy is 38 meV, and so the Huang–Rhys factor is 15. That makes the band 0.35 eV wide at half its height in the cold, and 0.45 eV at 300 K. The two states' parabolas cross 0.27 eV up, which is the classical barrier to capture without light. Any error in HSE06's gap passes into these energies. This capture is at the level (−2/−3), 0.51 eV above the valence-band top and 1.39 eV below the conduction-band bottom. That isn't among the levels above, since the state at a charge of −2 misses being stable by 0.34 eV where it comes nearest. In that state the hole traps itself. 46% of its orbital is on one S, with 12% on another S and 7% on one Tb nearby. The first S's bond to Ti, of 2.74 Å, lengthens by 0.28 Å, and its 4 bonds to Tb, of 2.76 to 3.01 Å, change by between −0.11 and +0.11 Å. The S moves 0.21 Å relative to those neighbours.", "These further numbers aren't settled. By r²SCAN's own states, at +1, −1 and −3, without the trapped one, (+1/−3) lies 0.85 eV above the valence-band top. With a calculated band mass of 0.88 free-electron masses, a hydrogen-like model would bind the electron at a charge of 0 by under 0.01 eV.", "With the Fermi level at the valence-band top, the formation energy is 4.88 eV at a charge of −2. By these runs that charge is never stable.", "O₂ is taken as no richer than at 1000 K and 1 bar, and all else is at 0 K. With the Fermi level less than 0.10 eV below the conduction-band bottom its energy is below zero, so it would form until it had pushed the Fermi level back.", "The remaining notes are on the crystal's structure and ground state.", "At its size, the gap in r²SCAN is typically 20 to 40% too narrow, by our tests, and can be under half the real one."], "on_the_method": {"known_error": "This sort of defect wasn't checked systematically, but donors' levels deeper than 0.1 eV were 0.4 eV from measured ones on average, and anion vacancies' 0.6 eV; formation energies were 0.5 eV off for Schottky and Frenkel pairs, nearly all in halides, and a like calculation of neutral oxygen vacancies was 0.8 eV off."}}, "run_times": {"this_property": ["Our DFT code, r²SCAN single point (11 atoms, 72 k-points): 11 s on 4 vCPUs (AMD EPYC).", "Our DFT code, HSE06 single point with band energies (11 atoms, 147 k-points, bands at 1 k-point): 84 s on 16 vCPUs (AMD EPYC).", "Our DFT code, r²SCAN single point with band energies (11 atoms, 144 k-points, bands at 4 k-points): 11 s on 4 vCPUs (AMD EPYC).", "Our DFT code, r²SCAN DFPT Γ-point phonons, permittivity and Born charges with their ground state (11 atoms, 128 k-points, 512-point k-mesh for the field's response in a reduced basis, 1,536-point k-mesh for the sum of the electric susceptibility): 8.1 min on 16 vCPUs (AMD EPYC).", "pydefect, finite-size charge corrections, 35 runs: 2 to 6 s each on 4 vCPUs, summing to 97 s.", "Its runs, timed or not, include those on the perfect crystal, and any on an element, but not those behind its hull of competing phases."]}}